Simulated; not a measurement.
{"formula": "AgZnNiF6", "space_group": "C2/c", "property": "electronic permittivity and Born charges", "method": {"name": "HSE06 perturbation theory, with the ions held, on the structure from r²SCAN+U (U = 2.4 eV on Ni), in its magnetic order", "program": "dft", "known_error": "In our tests of HSE06 on 15 magnetic insulators, beside four in which it gave no value or didn't finish, the electronic permittivity was typically 6% from the measured one, and no crystal's mean error was much over 10%, except in two compounds of Eu, whose values were 20 and 51% too high, but no tested crystal had a moment on a 4d or 5d metal."}, "notes": ["The indices and the reflectance, at normal incidence, hold well below the gap and above the vibrations, and the polarisability is by Clausius and Mossotti's relation. A single permittivity is a mean over directions, and the single index and the reflectance follow from the mean electronic permittivity. The principal indices are listed lowest first, and the birefringence is their spread.", "Tensors have x along a and y in the plane of a and b, and a Born tensor is that of the atom at its site's listed position, with a row for each direction of the field. An element's sites are numbered in the structure's order.", "The structure's stability wasn't tested in HSE06.", "The remaining notes are on the crystal's structure and ground state.", "r²SCAN+U can choose the wrong magnetic order, or give one to a crystal that really has none."], "caution": "Some of these results are doubtful; see the notes after them.", "values": {"electronic_permittivity": 2.89, "refractive_index": 1.7, "principal_refractive_indices": [1.63, 1.718, 1.752], "birefringence": 0.122, "reflectance_below_the_gap": 0.067, "electronic_polarisability_Å3_per_formula_unit": 10.4, "electronic_permittivity_tensor": [[3.06, 0, 0.03], [0, 2.66, 0], [0.03, 0, 2.96]], "born_charges_e": [{"site": "Ag", "mean": 2.4, "tensor": [[2.51, -0.46, 0.09], [-0.31, 2.13, 0], [0.17, 0.35, 2.56]]}, {"site": "Zn", "mean": 2.36, "tensor": [[2.36, 0, -0.01], [0, 2.54, 0], [0.19, 0, 2.19]]}, {"site": "Ni", "mean": 2.16, "tensor": [[2.37, 0, 0.08], [0, 2.12, 0], [-0.05, 0, 1.99]]}, {"site": "F1", "mean": -1.17, "tensor": [[-1.32, -0.08, -0.64], [-0.06, -1.03, -0.13], [-0.65, -0.08, -1.17]]}, {"site": "F2", "mean": -1.15, "tensor": [[-1.11, -0.24, 0.44], [-0.06, -1.14, 0.4], [0.37, 0.59, -1.19]]}, {"site": "F3", "mean": -1.14, "tensor": [[-1.19, 0.1, 0.13], [0.12, -1.22, 0.4], [0.13, 0.29, -1.01]]}]}, "structure": {"cell": {"a": 5.152, "b": 9.213, "c": 9.528, "beta": 91.56}, "sites": [["Ag", "4a", 0, 0, 0], ["Zn", "4e", 0, 0.3167, 0.25], ["Ni", "4e", 0, 0.6482, 0.25], ["F", "8f", 0.1596, 0.4864, 0.363], ["F", "8f", 0.1832, 0.1534, 0.3682], ["F", "8f", 0.1872, 0.2013, 0.8585]], "relaxed_in": "r²SCAN+U (U = 2.4 eV on Ni)", "starting_structure": "a calculated one from the Alexandria database"}, "ground_state": {"method": "r²SCAN+U", "program": "dft", "energy_above_hull_meV_per_atom": 32, "magnetic_order": "ferrimagnetic", "kind_of_order_is_decided_in_this_method": false}, "notes_on_the_results": {"notes": ["Where the gap without exact exchange is narrow or closed, as it is here, HSE06's electronic permittivity can be far off.", "The remaining notes are on the crystal's structure and ground state.", "The crystal's relaxation began in space group P-31c with 18 atoms in the primitive cell, and didn't keep that symmetry.", "The magnetic order is undecided, since the lowest states are too close to rank with confidence.", "The gap depends on the order: in r²SCAN+U and on the same k-points, another state, with opposed spins and no net moment, has a gap that is 0.15 eV wider.", "The crystal has moments on Ag, which has no U, and in our tests on such compounds the gap in r²SCAN+U was typically a third of HSE06's."]}, "run_times": {"this_property": ["HSE06 single point (18 atoms, 40 k-points, spin-polarised): 46 s on 16 vCPUs (AMD EPYC).", "HSE06 DFPT permittivity and Born charges with their ground state (18 atoms, 40 k-points, spin-polarised): 8.2 h on 32 vCPUs (AMD EPYC).", "Together these used 262 vCPU-hours."]}}